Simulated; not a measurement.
{"formula": "SrCuCrTe3", "space_group": "P2_1/m", "property": "band gap", "method": {"name": "HSE06, without phonons or spin–orbit coupling", "program": "dft", "known_error": "In our tests on 44 magnetic insulators of 3d metals, HSE06 missed the measured gap, mostly an edge of absorption, by 0.7 eV on average, and was usually too wide."}, "notes": ["Whether the gap is direct is judged in the zone of the magnetic cell, which is twice as large as the crystal's primitive cell and folds its bands.", "Spin–orbit coupling, which is left out, may narrow or close this gap.", "In our tests on 257 tellurides, it took 0.2 eV off the gap in the median, and up to 0.6.", "HSE06 can open a false gap in a magnetic chalcogenide, pnictide or intermetallic compound of V, Cr, Fe, Co or Ni that is really a metal, or make a real gap far too wide: in one of our tests three times the measured one.", "HSE06 with spin–orbit coupling isn't set up here for magnets.", "The remaining notes are on the crystal's structure and ground state.", "The ground state's band edges weren't searched for again with spin–orbit coupling, so its gap with that may be too wide. The ground state's two gaps alone don't show whether spin–orbit coupling has inverted the bands.", "r²SCAN+rVV10 can choose the wrong magnetic order, or give one to a crystal that really has none."], "caution": "The crystal's structure or ground state is in some doubt; see the notes after the results.", "values": {"band_gap_eV": 0.54, "gap_type": "direct", "least_direct_gap_eV": 0.54, "band_gap_with_spin_orbit_eV": null}, "structure": {"cell": {"a": 8.383, "b": 4.172, "c": 9.373, "beta": 103.9}, "sites": [["Sr", "2e", 0.1892, 0.25, 0.2595], ["Cu", "2e", 0.0667, 0.25, 0.5746], ["Cr", "2e", 0.6668, 0.25, 0.1537], ["Te", "2e", 0.1199, 0.25, 0.869], ["Te", "2e", 0.5535, 0.25, 0.8537], ["Te", "2e", 0.748, 0.25, 0.4582]], "relaxed_in": "r²SCAN+rVV10", "starting_structure": "a calculated one from the Open Quantum Materials Database"}, "ground_state": {"method": "r²SCAN+rVV10", "program": "dft", "energy_above_hull_meV_per_atom": 61, "band_gap_eV": 0.15, "band_gap_with_spin_orbit_eV": 0.08, "magnetic_order": "antiferromagnetic"}, "notes_on_the_results": {"notes": ["The remaining notes are on the crystal's structure and ground state.", "Calculated moments can open a gap as narrow as this crystal's in one that is really a metal, as r²SCAN's do in TaSe₂, though a real gap may also be wider."]}, "run_times": {"this_property": ["HSE06 single point with band energies, 3 runs (24 atoms, 15 k-points, spin-polarised): from 73 s (bands at 8 k-points) to 92 s (bands at 7 k-points) on 32 vCPUs (AMD EPYC), summing to 4.2 min.", "PBEsol+U single point, 6 runs (24 atoms, 6 k-points, spin-polarised): 17 to 20 s each on 4 vCPUs (AMD EPYC), summing to 1.9 min.", "PBEsol+U search for the lowest filling of the orbitals (24 atoms, 6 k-points, spin-polarised, light settings): 20 s on 4 vCPUs (AMD EPYC).", "Together these used 2.4 vCPU-hours."]}}